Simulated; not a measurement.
{"formula": "MnWO3", "space_group": "R-3", "property": "magnetic ground state among collinear orders", "method": {"name": "r²SCAN+U (U = 1.7 eV on Mn and 3 eV on W)", "program": "dft", "known_error": "On oxides and halides with a U in our tests, it told rightly whether a magnet has a net moment or is an antiferromagnet in 158 of 184, missed measured ordered moments by 0.3 μB on average, and gave an order to 10 of 11 that really have none. Its competing phases and elements may have used one too. Put on one zero, their energies agreed within 0.13 meV per atom in nine of ten, but about one magnetic run in fifty ended in another state."}, "notes": ["The moments are spins alone, and a site's is that within a sphere whose radius is about 0.4 of its atom's shortest bond. That holds only a third to three quarters of a 4d or 5d ion's spin.", "The values with spin–orbit coupling rest on a further run, with no atom moved and the spins started along c. All the others leave it out.", "The gap in r²SCAN+U may be too narrow, but a U on Mo or W can also open a gap in a crystal that is really a metal.", "The magnetic orders were compared without spin–orbit coupling, which is strong on W, and can change which is lowest."], "caution": "Some of these results are doubtful; see the notes after them.", "structure": {"cell": {"a": 5.274, "c": 14.649}, "sites": [["Mn", "6c", 0, 0, 0.1366], ["W", "6c", 0, 0, 0.3445], ["O", "18f", 0.015, 0.3105, 0.2543]], "relaxed_in": "r²SCAN+U (U = 1.7 eV on Mn and 3 eV on W)", "starting_structure": "a calculated one from the Open Quantum Materials Database"}, "values": {"magnetic_order": "ferrimagnetic", "kind_of_order_is_decided_in_this_method": true, "net_moment_μB_per_formula_unit": 3.0, "magnetisation_T": 0.59, "site_moments_μB": {"Mn": 4.11, "W": -0.92}, "with_spin_orbit": {"sizes_of_spin_moments_μB": {"Mn": 4.11, "W": 0.9}, "net_spin_moment_μB_per_formula_unit": 3.05}, "without_it_on_the_same_k_points": {"sizes_of_spin_moments_μB": {"Mn": 4.11, "W": 0.92}, "net_spin_moment_μB_per_formula_unit": 3.0}, "list_of_orders": [{"order": "the ground state's order (spins opposed in all of the Mn–W pairs at 3.05 Å, none of the W–W pairs at 3.08 Å, none of the Mn–Mn pairs at 3.18 Å and all of the Mn–W pairs at 4.10 Å)", "energy_meV_per_magnetic_atom": -98}, {"order": "spins opposed in none of the Mn–W pairs at 3.05 Å, none of the W–W pairs at 3.08 Å, all of the Mn–Mn pairs at 3.18 Å and none of the Mn–W pairs at 4.10 Å", "energy_meV_per_magnetic_atom": -84}, {"order": "spins opposed in all of the Mn–W pairs at 3.05 Å, 1/3 of the W–W pairs at 3.08 Å, 2/3 of the Mn–Mn pairs at 3.18 Å and 2/3 of the Mn–W pairs at 4.10 Å", "energy_meV_per_magnetic_atom": -65}, {"order": "parallel spins", "energy_meV_per_magnetic_atom": 0}]}, "ground_state": {"method": "r²SCAN+U", "program": "dft", "energy_above_hull_meV_per_atom": 140}, "notes_on_the_results": {"notes": ["By their coarse meshes of k-points, the list's energies can be several meV off.", "The lowest calculated mixture of competing phases rests on the fitted energy of W, with which that metal's compounds are usually off by 0.1 eV for each of its atoms, and seldom by over 0.3. Alloys and other metal-rich compounds of W are left out in r²SCAN+U, and one of them might lower the mixture.", "Spins are opposed in all of the Mn–W pairs at 3.05 Å and in none of the W–W pairs at 3.06 Å.", "This is the lowest state found from 14 collinear starts. The list's distances and energies, per Mn or W atom, are from rougher runs with fewer k-points, on the structure relaxed from parallel spins. With the two compared states relaxed and with the full k-points, this state lies 103 meV per Mn or W atom below parallel spins. The list leaves out further states, from −64 up.", "The electrons with a U may settle in several states, and this is the lowest that a search found in this cell.", "A U works against bonds between atoms of Mo or W, and favours moments in their place: in our tests with r²SCAN, it removed the pairs of MoO₂'s measured structure, and took the real La₂Mo₂O₇ from 9 to 67 meV per atom above the hull. Here such atoms have moments and lie near enough to bond, so those moments, the structure and any gap may be false, and the crystal may seem more stable than it is."]}}